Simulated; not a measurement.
{"formula": "Hf2Rh2Sn", "space_group": "P4/mbm", "property": "Bader charges", "method": {"name": "r²SCAN, with Bader's analysis of the density", "program": "our DFT code", "known_error": "In our tests on over 100 crystals, our DFT code's and VASP's mean charges of an element differed by 0.01 e in the median, and by about 0.3 e at most, in perchlorates, where our DFT code's match a calculation with all the electrons."}, "notes": ["A Bader charge is not an oxidation state: in a salt it's usually smaller, and in an alloy it also counts how the atoms share the space.", "Our own script averages the atoms' charges, and gives any maximum of the density on a bond between two like atoms of a non-metal or metalloid to those atoms.", "Electrons between the atoms, as in an electride, count as an atom's unless the density has a maximum there.", "The values leave out spin–orbit coupling."], "structure": {"cell": {"a": 7.567, "c": 3.202}, "sites": [["Hf", "4g", 0.1635, 0.6635, 0], ["Rh", "4h", 0.3685, 0.8685, 0.5], ["Sn", "2b", 0, 0, 0.5]], "relaxed_in": "r²SCAN", "starting_structure": "a calculated one from the Open Quantum Materials Database"}, "values": {"mean_charges_e": {"Hf": 1.67, "Rh": -1.51, "Sn": -0.31}, "mean_basin_volumes_Å3": {"Hf": 13.5, "Rh": 20.8, "Sn": 23.2}}, "ground_state": {"method": "r²SCAN", "program": "our DFT code", "energy_above_hull_meV_per_atom": 32, "magnetic_order": "none"}, "run_times": {"this_property": ["Our DFT code, r²SCAN single point with Bader charges (10 atoms, 500 k-points): 38 s on 4 vCPUs (AMD EPYC)."]}}